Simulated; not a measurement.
{"material": "amorphous Zr₆₅N₃₅", "family": "amorphous metals", "design": {"base": "Zr", "second": "N", "second_percent": 35, "third": null, "third_percent": 0, "fourth": null, "fourth_percent": 0}, "nominal_atomic_percent": {"N": 35.0, "Zr": 65.0}, "method": "One cell of this glass, which learned potentials quenched from the melt and DFT then relaxed. One cell's values scatter about the glass's. Where there is nitrogen, springs keep its atoms from pairing while a cell is hot, so a real melt might lose that nitrogen as gas. So fast a quench leaves more disorder than a real glass has, and the composition may really crystallise or unmix. VASP then calculated the cells in r²SCAN at one k-point, without spin. A cell counts as relaxed if no force is over 0.15 eV/Å. For the moduli, our DFT code relaxed the atoms of this cell further, to a tolerance of 0.01 eV/Å, in r²SCAN at one k-point, at VASP's volume and with spin treated as in VASP. No atom moved by more than 0.02 Å. Our DFT code then relaxed the atoms again under each of six strains, at ±1%. A cell gives no moduli if an atom then moves by over 0.15 Å. One k-point is coarse for a metal, so a finer mesh could move the moduli either way. The moduli are Voigt's averages, an upper bound. Neighbours are counted within the mean of their solid-angle shells (but within 0.4 Å of the sum of their covalent radii for a pair with N), and their means are over the atoms. The mean bond length averages each kind of bond's median. The formation energy is from the elements' crystals and molecules, whose runs had their own cutoff and k-meshes, with no correction.", "check_against_measurements": {"summary": "Against measurements on amorphous metals, this method's mean error, and its root-mean-square error in a change, were: density 3% high and 9% (31 cases); Young's modulus 9% low and 17% (58 cases, and 2 with no value). Over amorphous materials of all sorts, they were 1% high and 2% for 50 bond lengths, and 1% high and 13% for 53 coordination numbers. No formation energy or thermal conductivity was compared. Magnetisations were compared almost only for alloys rich in Fe, Co and Ni. The spins start parallel, so a dilute alloy can keep a moment here and really be no ferromagnet, as Co₄₅Y₅₅ did, with 0.12 T. Moduli for which DFT relaxed the atoms under strain, as here, weren't compared with measurements. In those that were, a learned potential proposed how the atoms shift, which relaxes them less fully, and so gives stiffer values. So this record's method is probably further below measured moduli, on average, than that comparison shows.", "properties": {"density": {"bar": "missed, with an error in a change of 9%, against a bar of 5.5% and 80% for predicting no change", "least_change_taken_as_resolved": "10%"}, "Young's modulus": {"bar": "unchecked", "least_change_taken_as_resolved": "22%"}}}, "atoms_in_the_cell": {"N": 36, "Zr": 66}, "density_g_per_cm3": 6.395, "youngs_modulus_gpa": 137.118, "mean_coordination": 10.275, "mean_bond_length_angstrom": 2.861, "formation_energy_ev_per_atom": -1.12, "bulk_modulus_gpa": 124.419, "shear_modulus_gpa": 52.084, "failures": [], "structure_from_the_learned_potential": {"cubic_cell_side_angstrom": 11.949, "positions_angstrom": {"N": [[0.681, 4.195, 11.692], [0.893, 0.389, 7.51], [2.583, 4.809, 2.978], [4.324, 6.007, 6.582], [6.124, 7.581, 2.807], [6.203, 10.249, 8.094], [8.078, 3.942, 7.901], [11.852, 8.348, 9.58], [9.757, 0.858, 8.003], [6.356, 1.192, 5.187], [3.72, 10.944, 2.49], [8.469, 2.669, 3.423], [9.879, 11.866, 4.432], [9.7, 7.576, 0.092], [6.689, 6.469, 0.171], [5.808, 2.364, 8.176], [0.486, 6.451, 1.469], [2.816, 9.268, 0.019], [8.429, 6.71, 8.201], [2.249, 10.203, 9.303], [11.947, 4.215, 7.826], [10.94, 11.516, 10.552], [4.179, 2.681, 4.25], [7.171, 1.388, 11.259], [2.105, 7.916, 3.739], [1.248, 0.178, 0.576], [11.593, 3.765, 3.715], [5.572, 4.961, 9.473], [10.203, 8.773, 3.959], [9.108, 0.525, 1.817], [2.366, 7.781, 8.065], [7.027, 9.166, 5.1], [1.889, 2.329, 9.5], [3.653, 3.45, 0.008], [2.182, 9.703, 6.097], [5.952, 9.729, 0.551]], "Zr": [[10.554, 1.759, 3.385], [3.953, 9.648, 7.838], [11.565, 6.756, 11.162], [7.096, 6.606, 9.832], [0.546, 6.457, 7.915], [5.972, 9.749, 2.927], [6.516, 3.225, 4.301], [3.406, 9.729, 4.219], [10.944, 0.501, 6.262], [9.862, 4.823, 8.708], [3.855, 6.765, 3.003], [4.57, 1.857, 6.356], [4.046, 3.138, 9.473], [11.221, 3.976, 5.848], [5.226, 1.823, 0.061], [5.278, 4.906, 11.588], [0.928, 5.928, 3.768], [8.327, 5.545, 6.29], [11.643, 4.358, 1.626], [6.113, 11.005, 5.936], [10.718, 7.192, 5.515], [9.14, 10.046, 5.423], [4.045, 10.912, 0.425], [8.168, 7.752, 3.878], [10.931, 0.631, 0.506], [1.529, 11.765, 2.568], [7.458, 11.459, 0.632], [9.878, 9.612, 11.045], [7.17, 3.278, 9.888], [0.804, 9.696, 7.791], [3.954, 6.319, 8.62], [10.606, 7.492, 2.105], [3.593, 4.586, 5.191], [9.34, 4.664, 3.445], [2.669, 0.304, 9.038], [0.964, 10.644, 11.101], [4.73, 7.873, 0.337], [5.53, 7.27, 5.253], [2.33, 5.395, 0.558], [8.927, 0.793, 10.133], [8.178, 2.506, 1.159], [0.442, 9.282, 4.465], [5.872, 4.484, 7.333], [8.777, 5.503, 0.192], [6.486, 9.58, 10.207], [1.13, 4.328, 9.668], [6.575, 5.585, 2.281], [7.863, 1.951, 7.129], [7.723, 8.264, 0.861], [1.865, 2.095, 11.77], [7.886, 0.566, 3.758], [7.159, 8.366, 7.229], [10.043, 10.554, 2.556], [1.698, 2.636, 4.007], [1.67, 8.344, 1.59], [2.237, 8.151, 10.207], [2.59, 7.454, 5.961], [9.998, 8.105, 8.329], [4.112, 3.558, 2.248], [2.119, 11.855, 5.844], [8.519, 10.917, 8.089], [1.612, 2.692, 7.234], [11.697, 1.13, 9.225], [10.608, 3.327, 11.242], [5.889, 0.41, 9.166], [4.679, 0.712, 3.408]]}}, "structure_relaxed_by_dft": {"cubic_cell_side_angstrom": 11.921, "positions_angstrom": {"N": [[0.699, 4.263, 11.731], [0.868, 0.413, 7.519], [2.394, 4.859, 2.851], [4.454, 5.999, 6.613], [6.061, 7.511, 2.828], [6.204, 10.226, 8.038], [8.093, 3.929, 7.895], [11.746, 8.708, 9.961], [9.751, 0.944, 7.987], [6.304, 1.195, 5.107], [3.598, 10.84, 2.416], [8.387, 2.616, 3.369], [9.882, 11.707, 4.386], [9.747, 7.626, 0.191], [6.688, 6.491, 0.169], [5.81, 2.372, 8.113], [0.591, 6.666, 1.251], [2.612, 9.276, 11.857], [8.508, 6.701, 8.185], [2.24, 10.181, 9.23], [11.824, 3.952, 7.879], [10.894, 11.644, 10.525], [4.121, 2.688, 4.188], [7.104, 1.401, 11.182], [2.142, 7.921, 3.805], [1.122, 0.238, 0.564], [11.544, 3.562, 3.779], [5.602, 4.971, 9.419], [10.21, 8.734, 3.958], [9.017, 0.491, 1.843], [2.304, 7.608, 8.064], [7.024, 9.194, 5.018], [1.884, 2.38, 9.51], [3.662, 3.477, 11.906], [2.21, 9.68, 6.146], [5.918, 9.651, 0.517]], "Zr": [[10.512, 1.65, 3.383], [3.957, 9.695, 7.915], [11.433, 6.676, 11.167], [7.173, 6.612, 9.794], [0.671, 6.127, 7.495], [5.889, 9.683, 2.867], [6.49, 3.214, 4.271], [3.402, 9.765, 4.238], [10.909, 0.464, 6.275], [9.901, 4.722, 8.754], [3.839, 6.785, 3.025], [4.53, 1.839, 6.308], [4.03, 3.161, 9.357], [11.087, 3.753, 5.876], [5.122, 1.764, 11.864], [5.327, 4.86, 11.539], [1.027, 5.958, 4.134], [8.39, 5.573, 6.289], [0.129, 4.43, 1.87], [6.109, 10.976, 5.916], [10.648, 7.07, 5.424], [9.204, 9.959, 5.492], [4.019, 10.814, 0.356], [8.166, 7.803, 3.79], [10.821, 0.627, 0.539], [1.511, 11.747, 2.525], [7.399, 11.412, 0.637], [9.949, 9.623, 11.0], [7.169, 3.274, 9.877], [0.776, 9.822, 7.715], [3.993, 6.355, 8.665], [10.688, 7.359, 2.169], [3.573, 4.555, 5.306], [9.399, 4.597, 3.359], [2.723, 0.328, 9.068], [0.914, 10.708, 10.978], [4.721, 7.799, 0.2], [5.664, 7.146, 5.209], [2.42, 5.505, 0.398], [8.893, 0.841, 10.097], [8.041, 2.482, 1.172], [0.44, 9.223, 4.549], [5.929, 4.476, 7.316], [8.722, 5.492, 0.226], [6.493, 9.579, 10.154], [1.045, 4.333, 9.699], [6.544, 5.561, 2.258], [7.863, 1.945, 7.098], [7.734, 8.287, 0.774], [1.832, 2.1, 11.767], [7.867, 0.506, 3.758], [7.189, 8.362, 7.236], [9.984, 10.449, 2.506], [1.687, 2.529, 4.071], [1.737, 8.48, 1.655], [2.005, 8.115, 10.114], [2.794, 7.493, 6.0], [10.119, 7.998, 8.334], [3.929, 3.535, 2.217], [2.099, 11.847, 5.83], [8.533, 10.888, 8.116], [1.637, 2.679, 7.222], [11.669, 1.263, 9.206], [10.571, 3.415, 11.461], [5.911, 0.419, 9.092], [4.616, 0.682, 3.34]]}}, "run_times": ["tight r²SCAN relaxation in our DFT code, 5 runs (97 to 102 atoms): 28 to 44 s each on 16 vCPUs (AMD EPYC).", "r²SCAN relaxations in our DFT code at a strain of each sign, 25 runs (97 to 102 atoms): 47 to 167 s each on 16 vCPUs (AMD EPYC, Intel Xeon)."]}